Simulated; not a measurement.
{"formula": "Ca4GeP4", "space_group": "P4_2/nmc", "property": "point defect", "of": {"defect": "Ca vacancy"}, "method": {"name": "HSE06 supercell at one k-point, with the atoms held where r²SCAN left them after a search in PBEsol, and corrected for its size", "program": "VASP 6.6.1, with our DFT code for the band gap and the permittivities, and pydefect 0.10.1 for the correction"}, "notes": ["Charges from +2 to −2 were calculated, in a supercell of 54 atoms whose images lie 10.4 Å apart. There, at one mean-value k-point, away from Γ, VASP relaxed 26 defect structures with PBEsol, and then, with r²SCAN, the best at each charge that the defect held. A relaxation stops, often at its first step in the second functional, once it is predicted to gain under 4 meV more in the first or 8 meV in the second, and that gain is counted. One that runs out of steps may have up to 50 meV left. The size correction (after Kumagai and Oba) uses a static permittivity of 15.6 to 17.4 by axis, from our DFT code's perturbation theory with r²SCAN. That functional gives this crystal a direct gap of only 0.42 eV, so the permittivity is a rough one, from a coarse k-mesh that avoids the points of high symmetry.", "At a charge of 0 or above, the vacancy's holes can bond the anions around it in many ways. So further starting structures brought those anions together, or moved one towards the empty site. The most promising new structures, if any, were also relaxed in r²SCAN, and count where it finds them clearly lower. A still lower one isn't ruled out."], "caution": "Some of these results are doubtful; see the notes after them.", "structure": {"origin_choice": 2, "cell": {"a": 8.295, "c": 6.191}, "sites": [["Ca", "8g", 0.25, 0.0184, 0.5696], ["Ge", "2a", 0.75, 0.25, 0.75], ["P", "8g", 0.25, 0.517, 0.0369]], "relaxed_in": "r²SCAN", "starting_structure": "a calculated one from the Alexandria database"}, "values": {"host_band_gap_eV": 0.81}, "ground_state": {"method": "r²SCAN", "program": "our DFT code", "energy_above_hull_meV_per_atom": 26, "magnetic_order": "none"}, "notes_on_the_results": {"notes": ["VASP then ran HSE06 on four of the defect's structures and on the perfect cell, with the atoms held. Those are the states that were stable in r²SCAN or might become so, and the hybrid hasn't tested any other charge. The valence-band top is the perfect cell's highest level, moved by r²SCAN's step from its k-point to the true top, and the gap of 0.8 eV is HSE06's by our DFT code.", "As the Fermi level rises through the gap, the defect's charge seems to go from +2 to −2. (+2/−2) isn't settled: at a charge of −1, its hole might trap itself in so polar a crystal, and no distortion that would trap it was calculated. Whatever that state's energy, the charges 0 and −2 cross 0.54 eV above the valence-band top and 0.27 eV below the conduction-band bottom. The charge of +2 may not be stable at all, since the state at a charge of −1 may lie lower.", "Counting from the valence-band top, the study from r²SCAN's energies, in the same gap, has (+2/−2) unsettled at 0.53 eV.", "At a charge of −2, its 6 nearest P (at first 2.91 to 3.31 Å away) move about 0.1 Å outwards, and its nearest Ge (at first 2.98 Å away) moves about 0.3 Å inwards. At a charge of +2, one P atom nearby moves 3.6 Å, into the empty site, and then has 3 P at 2.20 to 2.29 Å.", "These further numbers aren't settled. By HSE06's own states, at +2, +1, 0 and −2, (+2/−2) lies 0.21 eV below the conduction-band bottom.", "At a charge of +2 it has in effect become P on Ca's site beside a vacancy of P. No barrier to that change was calculated, so a plain vacancy may persist, with other levels. Only the nearest neighbours are listed, so longer bonds may be left out.", "The remaining notes are on the crystal's structure and ground state.", "The crystal lies 26 meV per atom above another structure of this formula, one built by analogy with a form of Ca₄SiP₄, in space group P-43n.", "In r²SCAN, a gap as narrow as this crystal's is often half the real one, or less."], "on_the_method": {"known_error": "This sort of defect wasn't checked systematically, but donors' levels deeper than 0.1 eV were 0.3 eV from measured ones on average, and anion vacancies' 0.5 eV."}}, "run_times": {"this_property": ["Our DFT code, r²SCAN single point (18 atoms, 24 k-points): 12 s on 4 vCPUs (AMD EPYC).", "Our DFT code, HSE06 single point with band energies (18 atoms, 54 k-points, bands at 2 k-points): 2.9 min on 16 vCPUs (AMD EPYC).", "Our DFT code, r²SCAN single point with band energies (18 atoms, 54 k-points, bands at 4 k-points): 13 s on 4 vCPUs (AMD EPYC).", "Our DFT code, r²SCAN DFPT permittivity and Born charges with their ground state (18 atoms, 36 k-points): 2.4 min on 16 vCPUs (AMD EPYC).", "Our DFT code, r²SCAN DFPT Γ-point phonons with their ground state (18 atoms, 36 k-points): 11 min on 16 vCPUs (AMD EPYC).", "pydefect, finite-size charge corrections, 23 runs: 2 to 3 s each on 4 vCPUs, summing to 48 s.", "Its runs, timed or not, include those on the perfect crystal, and the semilocal search for the defect's structures."]}}